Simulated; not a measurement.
{"formula": "V4SnSiC2", "space_group": "P-6m2", "property": "electric field gradients and quadrupole couplings", "method": {"name": "r²SCAN", "program": "dft", "known_error": "In our tests on 74 crystals, none a known magnet or with a U, 83 quadrupole couplings lay typically 10% from the measured ones, but small ones can be far off, and in four salts with nearly degenerate d orbitals Fe's Mössbauer splittings were mostly 1.6 to 3 times too large."}, "notes": ["The gradients are for atoms at rest. Vzz is the tensor's principal value of largest size. A coupling is the size of eQVzz/h, for the isotope's tabulated quadrupole moment Q (Stone, IAEA, INDC(NDS)-0833, 2021). A site's number counts its element's sites in the structure's order.", "Spin–orbit coupling is left out, which can move the gradients at and beside Sn. In our tests it moved some heavy elements' by next to nothing, and Bi's in Bi₂Se₃ by over half.", "The gradients are those of the magnetic state, whose order, uneven filling of the orbitals or slight distortion can give a site a gradient or an asymmetry that the structure's symmetry forbids. Where it makes a site's atoms differ, the largest is given. An NQR line leaves out the hyperfine field of that order, which would split it.", "The remaining notes are on the crystal's structure and ground state.", "r²SCAN puts grey tin, the reference for Sn, about 0.1 eV per atom too far below white tin, the metal (against the real difference in Mehl et al., arXiv:2010.07168). So a metal's formation energy can be about 0.1 eV too high for each Sn atom, as our fit to measured intermetallics also finds, with a wide scatter. That changes its energy above the hull only where elemental Sn is a competing phase."], "caution": "Some of these results are doubtful; see the notes after them.", "values": {"sites": {"V1": {"Vzz_1e21_V_per_m2": -0.56, "asymmetry": 0.0, "Vzz_axis": "along c", "isotope": "51V", "quadrupole_coupling_size_MHz": 0.698, "highest_NQR_line_MHz": 0.15}, "V2": {"Vzz_1e21_V_per_m2": 0.96, "asymmetry": 0.0, "Vzz_axis": "along c", "isotope": "51V", "quadrupole_coupling_size_MHz": 1.21, "highest_NQR_line_MHz": 0.259}, "Sn": {"Vzz_1e21_V_per_m2": -26.0, "asymmetry": 0.0}, "Si": {"Vzz_1e21_V_per_m2": -6.32, "asymmetry": 0.0}, "C": {"Vzz_1e21_V_per_m2": 0.08, "asymmetry": 0.0}}}, "structure": {"cell": {"a": 3.028, "c": 12.378}, "sites": [["V", "2g", 0, 0, 0.3528], ["V", "2h", "1/3", "2/3", 0.1816], ["Sn", "1a", 0, 0, 0], ["Si", "1d", "1/3", "2/3", 0.5], ["C", "2i", "2/3", "1/3", 0.2647]], "relaxed_in": "r²SCAN", "starting_structure": "a calculated one from the Open Quantum Materials Database"}, "ground_state": {"method": "r²SCAN", "program": "dft", "energy_above_hull_meV_per_atom": 117, "magnetic_order": "ferromagnetic", "kind_of_order_is_decided_in_this_method": false}, "notes_on_the_results": {"notes": ["By Löwdin's projections, V1's d orbitals hold 3.95 electrons, and dxy + dx²−y² − (dxz + dyz)/2 − dz² is −0.08, with z along the axis of Vzz; V2's d orbitals hold 3.95 electrons, and dxy + dx²−y² − (dxz + dyz)/2 − dz² is −0.06, with z along the axis of Vzz. These counts move charge from anions to cations, so they compare only between sites with like neighbours, and to about 0.03 electron. A positive imbalance makes Vzz more positive, but uneven p orbitals, which aren't counted, often outweigh it.", "At Sn, Si and C, a coarser mesh of k-points may change the gradient by up to a quarter, or by 0.04 × 10²¹ V/m² where it is small.", "The remaining notes are on the crystal's structure and ground state.", "The magnetic order is undecided, since the lowest states are too close to rank with confidence. DFT often gives a metal weak moments that the real one lacks, so this one's may not be real."]}, "run_times": {"this_property": ["r²SCAN single point with electric field gradients, 2 runs (8 atoms, spin-polarised): 38 s (5,103 k-points) and 89 s (2,646 k-points) on 16 vCPUs.", "r²SCAN single point (8 atoms, 1,024 k-points, spin-polarised): 1.8 min on 4 vCPUs (Intel Xeon).", "Together these used 41 vCPU-minutes."]}}